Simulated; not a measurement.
{"formula": "KNa3Au2Bi2", "space_group": "Pm", "property": "relaxed structure and formation energy", "method": {"name": "r²SCAN+rVV10", "program": "our DFT code"}, "notes": ["A learned potential took the relaxation's first steps, and DFT finished it. No distortion of lower symmetry was looked for, except any that an order of spins or orbitals brings, so the crystal may be unstable against one.", "The values with spin–orbit coupling rest on a further run, with no atom moved. All the others leave it out. In our tests on six compounds, our DFT code and VASP differed by 0.01 eV per atom on average in the coupling's effect on the formation energy.", "The hull is built from a list of measured and predicted phases of these elements, in the same method. Most of those were relaxed by a learned potential and then loosely by DFT, which in a few left the potential's cell as it was.", "In our tests the cohesive energies of 22 transition metals missed by 0.4 eV per atom on average, and a compound carries its elements' errors in proportion.", "Without spin–orbit coupling, which lowers free atoms of Tl, Pb, Bi and Po, the cohesive energy is too high.", "A label such as Na1 counts that element's sites, in the structure's order.", "The formation energy is relative to bcc K, bcc Na, fcc Au and rhombohedral Bi.", "Our list of phases has no other structure of this formula, so none was compared.", "Its two gaps alone don't show whether spin–orbit coupling has inverted the bands.", "Without spin–orbit coupling, the gap in r²SCAN+rVV10 of a compound of Pb, Bi or Po can be far wider than the real one, as it is in PbTe and Bi₂Te₃.", "With spin–orbit coupling a gap in r²SCAN+rVV10 is usually too narrow, unless the bands are inverted, so it needn't be nearer the real one than the gap without."], "caution": "Some of these results are doubtful; see the notes after them.", "values": {"formation_energy_eV_per_atom": -0.415, "energy_above_hull_meV_per_atom": 18, "cohesive_energy_eV_per_atom": 2.55, "band_gap_eV": 0.56, "gap_is_direct": false, "least_direct_gap_eV": 0.81, "density_g_per_cm3": 6.79, "volume_Å3_per_atom": 28.12, "magnetic_order": "none", "formation_energy_with_spin_orbit_eV_per_atom": -0.396, "band_gap_with_spin_orbit_eV": 0.32, "least_direct_gap_with_spin_orbit_eV": 0.58, "dimensions_of_bonding": 3, "is_polar": true, "nearest_neighbours_Å": {"Au–Bi": 2.76, "Na–Bi": 3.21, "Na–Au": 3.33, "K–Bi": 3.44}, "neighbours": {"K": "4 Bi (2 at 3.44 and 2 at 3.58 Å), 4 Au (2 at 3.45 and 2 at 3.48 Å) and 6 Na at 3.50 to 4.05 Å", "Na1": "4 Bi (1 at 3.21, 1 at 3.27 and 2 at 3.34 Å), 2 Au at 3.46 Å, 2 K at 3.50 and 3.81 Å and 4 Na (2 at 3.51 and 2 at 4.01 Å) [2 more Au at 4.00 Å]", "Na2": "4 Au (2 at 3.36 and 2 at 3.53 Å), 4 Na (1 at 3.42, 1 at 3.79 and 2 at 4.01 Å), 4 Bi (1 at 3.45, 1 at 3.48 and 2 at 3.56 Å) and 2 K at 3.53 Å", "Na3": "4 Bi (1 at 3.24, 2 at 3.31 and 1 at 3.34 Å), 2 Au at 3.33 Å, 4 Na (1 at 3.42, 2 at 3.51 and 1 at 3.79 Å) and 2 K at 4.05 Å", "Au": "2 Bi at 2.76 and 2.77 Å, 2 Au at 2.93 and 3.00 Å, 4 Na at 3.33 to 3.53 Å and 2 K at 3.45 and 3.48 Å", "Bi1 and Bi2": "2 Au at 2.76 to 2.77 Å (64 to 66° apart), 6 Na at 3.21 to 3.56 Å and 2 K at 3.44 to 3.58 Å"}, "lowest_mixture_of_other_formulas": [{"formula": "Na2AuBi", "space_group": "Cmcm", "share_of_atoms": 0.5, "formation_energy_eV_per_atom": -0.414, "structure_is_from": "the Materials Project"}, {"formula": "KNaAuBi", "space_group": "P2_1/m", "share_of_atoms": 0.5, "formation_energy_eV_per_atom": -0.452, "structure_is_from": "OQMD"}], "energy_above_that_mixture_meV_per_atom": 18}, "structure": {"cell": {"a": 5.933, "b": 5.928, "c": 6.576, "beta": 103.38}, "sites": [["K", "1a", 0, 0, 0], ["Na", "1a", 0.3826, 0, 0.6667], ["Na", "1b", 0.0639, 0.5, 0.3009], ["Na", "1b", 0.6841, 0.5, 0.6203], ["Au", "2c", 0.5425, 0.2527, 0.1533], ["Bi", "1a", 0.8249, 0, 0.4637], ["Bi", "1b", 0.2512, 0.5, 0.8425]], "relaxed_in": "r²SCAN+rVV10", "before_relaxation": {"source": "a calculated one from the Open Quantum Materials Database", "space_group": "Pm", "cell": {"a": 6.072, "b": 6.096, "c": 6.53, "beta": 104.51}, "sites": [["K", "1a", 0, 0, 0], ["Na", "1a", 0.3696, 0, 0.6526], ["Na", "1b", 0.0286, 0.5, 0.2897], ["Na", "1b", 0.6611, 0.5, 0.6216], ["Au", "2c", 0.5335, 0.2543, 0.1394], ["Bi", "1a", 0.8089, 0, 0.4574], ["Bi", "1b", 0.2304, 0.5, 0.8302]]}}, "notes_on_the_results": {"notes": ["With a gap as narrow as this crystal's, r²SCAN+rVV10 can put the wrong valley lowest, as it does in Ge.", "No moments survive from a start with parallel spins.", "The band gap is indirect, from the zone-boundary point k = (0, 0, 0.5) to Γ. The least direct gap lies at the zone-boundary point k = (0.5, 0, −0.5). Here k is in the reciprocal axes of the conventional cell."], "on_the_method": {"known_error": "On compounds with a large volume per atom in our tests, it missed measured formation enthalpies by 0.06 eV per atom and volumes by 1.7% on average. Its competing phases and elements may have used any of our builds. Put on one zero, their energies agreed within 0.13 meV per atom in nine of ten, but about one magnetic run in fifty ended in another state."}}, "run_times": {"relaxation_and_ground_state": ["The learned potential PET-MAD, first guess at the structure, which DFT may not use (8 atoms): 15 s on 4 vCPUs (AMD EPYC).", "Our DFT code, r²SCAN+rVV10 single point, 4 runs (8 atoms): from 15 s (60 k-points) to 34 s (192 k-points) on 4 vCPUs (Intel Xeon), summing to 1.7 min.", "Our DFT code, r²SCAN+rVV10 relaxation (8 atoms, 80 k-points, 7 steps): 17 s on 16 vCPUs (Intel Xeon).", "Our DFT code, r²SCAN+rVV10 single point with band energies, 2 runs (8 atoms, 120 k-points): 14 s (bands at 172 k-points) and 14 s (bands at 47 k-points) on 16 vCPUs (Intel Xeon).", "Our DFT code, r²SCAN+rVV10 single point with band energies (8 atoms, 120 k-points, bands at 10 k-points): 26 s on 4 vCPUs (Intel Xeon).", "Our DFT code, r²SCAN+rVV10+SOC single point with band energies, 2 runs (8 atoms, 60 k-points): 13 s (bands at 12 k-points) and 20 s (with a search for the band edges over many further k-points) on 16 vCPUs (Intel Xeon).", "Together these used 30 vCPU-minutes."]}}